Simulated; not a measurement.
{"formula": "SrVOF5", "space_group": "Pbcm", "property": "band gap under pressure", "method": {"name": "r²SCAN, from cells of slightly less and more volume with the shape and atoms relaxed, at 0 K", "program": "dft", "known_error": "In our tests of r²SCAN on nine mostly stiff crystals without moments, the gap's dE/d ln V was on average 1.0 eV from the measured one and its dE/dP 7 meV per GPa, though a soft crystal's error per GPa can be many times that."}, "notes": ["The remaining notes are on the crystal's structure and ground state.", "In our tests on thirteen oxides of pentavalent V, the gap in r²SCAN was from 13% narrower than the measured one to 30% wider, and more often wider."], "caution": "Some of these results are doubtful; see the notes after them.", "structure": {"cell": {"a": 4.754, "b": 9.703, "c": 9.34}, "sites": [["Sr", "4c", 0.0039, 0.25, 0], ["V", "4d", 0.3953, 0.5487, 0.25], ["O", "4d", 0.3532, 0.9441, 0.25], ["F", "4d", 0.0515, 0.6883, 0.25], ["F", "8e", 0.1778, 0.0315, 0.6105], ["F", "8e", 0.5132, 0.6694, 0.1108]], "relaxed_in": "r²SCAN", "starting_structure": "a guess, made by putting other elements into another crystal's structure, and relaxing or resizing it with learned potentials"}, "values": {"gap_slope_with_pressure_meV_per_GPa": -25.8, "gap_slope_with_log_volume_eV": 1.07, "least_direct_gap_slope_with_log_volume_eV": 1.0, "hydrostatic_bulk_modulus_GPa": 41.4}, "ground_state": {"method": "r²SCAN", "program": "dft", "energy_above_hull_meV_per_atom": 0, "band_gap_eV": 3.37, "magnetic_order": "none"}, "notes_on_the_results": {"notes": ["With 2% less and more volume (steps of 0.02 in ln V), and the shape and atoms relaxed, the pressure changes by +0.88 and −0.77 GPa, which is a bulk modulus of 41.4 GPa. Each 1% of volume changes a by 0.46%, b by 0.43% and c by 0.11%.", "The r²SCAN gap changes by −22 meV when squeezed and by +21 meV when stretched, so dE/d ln V is 1.07 eV and dE/dP is −25.8 meV per GPa.", "The least direct gap changes by −21 meV when squeezed and by +20 meV when stretched, so its dE/d ln V is 1.00 eV and its dE/dP is −24.3 meV per GPa.", "In this method a strain lowers the structure's energy, so it is mechanically unstable, and these results are for it with its symmetry kept."]}, "run_times": {"this_property": ["r²SCAN relaxation in a fixed cell, 8 runs (32 atoms, 90 k-points): from 16 s (2 steps) to 61 s (5 steps) on 16 vCPUs (Intel Xeon), summing to 4.1 min.", "r²SCAN single point with band energies, 3 runs (32 atoms, 24 k-points): from 21 s (bands at 53 k-points) to 35 s (bands at 65 k-points) on 16 vCPUs (Intel Xeon), summing to 77 s.", "Together these used 86 vCPU-minutes."]}}